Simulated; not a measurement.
{"reaction": "La(iPrCp)3 + H2O → La(iPrCp)2(OH) + iPrCpH", "what": "Exchange of iPrCp in tris(isopropylcyclopentadienyl)lanthanum with H2O, in the gas", "ligands": {"iPrCp": "isopropylcyclopentadienyl", "OH": "hydroxo"}, "about": "Each species is calculated as one uncharged molecule in vacuum, in its lowest form found, whatever its form in a real solid, liquid or vapour. Molecules are chosen to fill series, and some have never been made.", "series": ["Exchange of X in LaX3 with H2O, in the gas", "Exchange of iPrCp in La(iPrCp)3 with a co-reactant, in the gas"], "method": {"program": "The DFT code, in Gaussian basis sets, with all electrons and scalar relativity (X2C).", "structures": "Shapes, conformers and spins were searched with the learned potential OrbMol-v2. The lowest few of each spin were then relaxed in PBE0-D3(BJ), which also gave the harmonic vibrations. That used x2c-TZVPPall on C and H, and the energies' basis on other atoms.", "energies": "Single points on those structures, each with a search for lower electronic states, in x2c-TZVPPall (quadruple zeta from K on) with added diffuse functions, and with no counterpoise correction. Open shells are unrestricted, and so is a singlet where that lowers it. Each species has the spin that is lowest in ωB97M-V, which is the main method. ωB97M(2) is a double hybrid.", "thermal_terms": "An ideal gas at 1 bar, of rigid rotors with PBE0-D3(BJ)'s unscaled harmonic vibrations. The entropy of modes under about 100 cm⁻¹ is damped by Grimme's formula. Only one conformer counts, so entropies and free energies of floppy molecules are rough. All the methods share these terms, and the spin–orbit shift.", "charges_and_bond_orders": "Intrinsic charges and spin populations come from the DFT code's own form of intrinsic atomic orbitals, and bond orders are Wiberg–Mayer indices in similar orbitals.", "spin_orbit_coupling": "Its shift is that of self-consistent two-component PBE0, in a triple-zeta basis with spin–orbit core potentials on heavy atoms. A light degenerate radical has its first-order lowering instead, and a free F, Cl or Br atom has its hydride's shift plus that lowering (an atom's from the DFT code's built-in PBE atom)."}, "check_against_measurements": "This reaction counts as unchecked, as the check had too few cases like it. On 30 measured exchange enthalpies (nearly all the mean, per ligand, of replacing all of a centre's halides, methyls or hydrides with HF or water), ωB97M-V is off by a mean of 5 kJ/mol (11%), and passes the marks that were set beforehand.", "check_of_the_search": "Of 139 random reactions that were searched again, with 2.5 times the effort and other random starts, 0 of 263 species and 2 of 32 saddles came out over 4 kJ/mol lower. The largest fall in a barrier was 41 kJ/mol (13%). The reaction enthalpies moved by a mean of 0.1 kJ/mol (0.04%). That leaves out 1 whose repeat hadn't ended.", "products_less_reactants": {"enthalpy_at_298_K_kJ_per_mol": {"ωB97M-V": 53.5, "PBE0-D3(BJ)": 51.8, "r²SCAN-D4": 42.3, "ωB97M(2)": 56.9}, "agreement": "The 4 values agree on its sign. They span 15 kJ/mol, or 27% of ωB97M-V's.", "its_parts_kJ_per_mol": {"ωB97M-V electronic energy": 57.5, "spin–orbit shift": -0.1, "PBE0-D3(BJ) zero-point energy": -0.6, "heating to 298 K": -3.3}, "PBE0-D3(BJ)_entropy_at_298_K_J_per_mol_K": 65, "ωB97M-V_Gibbs_energy_at_1_bar_kJ_per_mol": {"298 K": 34, "500 K": 20, "700 K": 6}, "D3(BJ)_dispersion's_part_of_PBE0's_value_kJ_per_mol": 31.4}, "barrier": {"path": "One step, in the reactant's spin, in which one molecule of the co-reactant binds to the centre, and passes a hydrogen to the leaving ligand's donor atom. No other mechanism was searched, and one may be faster. Any complex of the two reactants isn't calculated here. Where a Lewis acid meets a base such as NH3 or H2O, the barrier from their complex can be higher by 100 kJ/mol or more.", "search": "It's the lowest found in 48 tries with the learned potential OrbMol-v2, refined in PBE0-D3(BJ). Only the potential's own saddle, which lies close by, was followed downhill to both sides.", "check_against_measurements": "This kind of step is unchecked, as the check had no such case. A check on 9 measured activation energies (of β-hydride elimination from alkyls of B, Al and Ga, and of the decay of SiH4, Si2H6 and GeH4) missed its marks, as only 5 gave a saddle in PBE0. With ωB97M-V added for such saddles, 9 of the same cases give one, and ωB97M-V is off by a mean of 10 kJ/mol (6.3%), and most on Si2H6, whose saddle lies under its products. Its changes between like molecules are 83% off, and too few are clear for a verdict.", "notes": ["In enthalpy the saddle lies below the separate products, so parting those takes more than this barrier."], "from_the_separate_reactants_to_the_saddle_without_tunnelling": {"enthalpy_at_298_K_kJ_per_mol": {"ωB97M-V": 35.1, "PBE0-D3(BJ)": 27.0, "r²SCAN-D4": 11.7, "ωB97M(2)": 36.0}, "agreement": "The 4 values agree on its sign. They span 24 kJ/mol, or 69% of ωB97M-V's.", "its_parts_kJ_per_mol": {"ωB97M-V electronic energy": 45.4, "spin–orbit shift": 0.0, "PBE0-D3(BJ) zero-point energy": -6.4, "heating to 298 K": -3.9}, "PBE0-D3(BJ)_entropy_at_298_K_J_per_mol_K": -148, "ωB97M-V_Gibbs_energy_at_1_bar_kJ_per_mol": {"298 K": 79, "500 K": 110, "700 K": 140}, "D3(BJ)_dispersion's_part_of_PBE0's_value_kJ_per_mol": -5.0}, "saddle_in_PBE0-D3(BJ)": {"imaginary_wavenumber_cm⁻¹": 1006, "breaking": [{"bond": "O–H", "length_Å": 1.373, "order": 0.29}, {"bond": "La–C", "length_Å": 3.092, "order": 0.07}], "forming": [{"bond": "C–H", "length_Å": 1.3, "order": 0.49}, {"bond": "La–O", "length_Å": 2.352, "order": 0.56}], "moving_hydrogen's_intrinsic_charge_e": 0.28, "centre's_intrinsic_charge_e": 1.16, "atoms_Å": "La 0.000 0.000 0.000; C 0.181 2.155 1.835; C 1.519 1.743 1.669; C 2.629 2.583 1.107; C 3.729 1.755 0.456; C 3.212 3.486 2.194; C 1.631 0.457 2.236; C 0.374 0.084 2.756; C -0.524 1.139 2.510; H -0.224 3.103 1.508; H 2.193 3.239 0.342; H 4.500 2.401 0.033; H 3.338 1.121 -0.343; H 4.213 1.108 1.191; H 3.662 2.882 2.985; H 3.983 4.143 1.785; H 2.436 4.103 2.648; H 2.532 -0.136 2.284; H 0.149 -0.841 3.268; H -1.567 1.167 2.791; C -1.734 1.853 -1.766; C -2.036 0.570 -2.395; C -1.613 0.197 -3.783; C -2.005 -1.224 -4.154; C -2.165 1.189 -4.806; C -2.694 -0.204 -1.468; C -2.914 0.569 -0.276; C -2.370 1.814 -0.459; H -1.772 2.774 -2.346; H -0.518 0.272 -3.814; H -3.091 -1.345 -4.139; H -1.572 -1.954 -3.471; H -1.658 -1.462 -5.161; H -1.836 2.208 -4.599; H -3.257 1.179 -4.801; H -1.827 0.928 -5.811; H -3.013 -1.226 -1.611; H -3.429 0.222 0.610; H -2.393 2.631 0.247; C -0.259 -2.634 -0.979; C 0.130 -2.803 0.369; C -0.692 -3.412 1.470; C -2.046 -2.726 1.627; C -0.874 -4.911 1.252; C 1.462 -2.358 0.473; C 1.889 -1.909 -0.793; C 0.823 -2.087 -1.694; H -1.218 -2.908 -1.397; H -0.135 -3.273 2.403; H -2.629 -2.798 0.706; H -1.936 -1.667 1.878; H -2.632 -3.186 2.426; H 0.092 -5.410 1.158; H -1.420 -5.367 2.081; H -1.435 -5.099 0.333; H 2.052 -2.373 1.377; H 2.864 -1.508 -1.032; H 0.834 -1.838 -2.745; O 0.891 1.477 -1.599; H -0.436 1.818 -1.684; H 1.470 2.234 -1.522"}}, "rates": {"method": "Transition-state theory for this one path, with no tunnelling or recrossing, for a free precursor molecule in 100 Pa of the co-reactant. It's capped where the step or its reverse would outrun the collisions of hard spheres 5 Å across. Where the two bind by over about 90 kJ/mol, most of the precursor can be held as their complex, and reacts more slowly than this. It's the forward rate alone, in the high-pressure limit, so a small molecule at a reactor's pressure can be far slower, and a surface far faster. The rates aren't checked against measurements, and an error of 10 kJ/mol changes one 8-fold at 300 °C. The methods share their entropies, whose error can be tenfold too, and isn't in the spread.", "200 °C": {"log10_of_the_rate_per_s": {"ωB97M-V": -1.7, "PBE0-D3(BJ)": -0.8, "r²SCAN-D4": 0.9, "ωB97M(2)": -1.8}, "spread_across_methods_in_powers_of_ten": 2.7, "in_ωB97M-V": {"set_by": "the saddle", "ΔH_kJ_per_mol": 36, "log10_of_the_prefactor_of_exp(−ΔH/RT)_per_s": 2.2}}, "300 °C": {"log10_of_the_rate_per_s": {"ωB97M-V": -1.0, "PBE0-D3(BJ)": -0.2, "r²SCAN-D4": 1.2, "ωB97M(2)": -1.0}, "spread_across_methods_in_powers_of_ten": 2.2, "in_ωB97M-V": {"set_by": "the saddle", "ΔH_kJ_per_mol": 37, "log10_of_the_prefactor_of_exp(−ΔH/RT)_per_s": 2.4}}, "400 °C": {"log10_of_the_rate_per_s": {"ωB97M-V": -0.4, "PBE0-D3(BJ)": 0.2, "r²SCAN-D4": 1.4, "ωB97M(2)": -0.5}, "spread_across_methods_in_powers_of_ten": 1.9, "in_ωB97M-V": {"set_by": "the saddle", "ΔH_kJ_per_mol": 38, "log10_of_the_prefactor_of_exp(−ΔH/RT)_per_s": 2.5}}}, "species": [{"species": "La(iPrCp)3", "name": "tris(isopropylcyclopentadienyl)lanthanum", "formula": "C24H33La", "spin": "singlet", "starts_relaxed": {"by the learned potential": 48, "by DFT, until clearly higher": 2}, "in_PBE0-D3(BJ)": {"bonds_to_the_centre": [{"ligand": "iPrCp", "count": 2, "binds": "by 5 of its 5 possible donor atoms", "distances_Å": {"La–C": [2.804, 2.811, 2.815, 2.819, 2.827]}, "sum_of_those_bonds'_orders": 1.04, "ligand's_intrinsic_charge_e": -0.35}, {"ligand": "iPrCp", "count": 1, "binds": "by 5 of its 5 possible donor atoms", "distances_Å": {"La–C": [2.791, 2.793, 2.83, 2.839, 2.87]}, "sum_of_those_bonds'_orders": 1.04, "ligand's_intrinsic_charge_e": -0.37}], "angles_degrees": {"iPrCp–La–iPrCp": [119, 120]}, "centre's_charge_e": {"intrinsic": 1.09, "Bader": 1.86}, "dipole_moment_D": 1.25, "highest_filled_level_eV": -5.75, "orbital_gap_eV": 4.95, "zero_point_energy_kJ_per_mol": 1322.6, "entropy_at_298_K_J_per_mol_K": 730, "strongest_harmonic_infrared_bands_[cm⁻¹,km/mol]": [[779, 399], [3039, 95], [3110, 68], [3118, 160], [3131, 53]], "atoms_Å": "La 0.000 0.000 0.000; C -0.233 2.168 1.763; C 0.339 1.145 2.553; C -0.385 0.378 3.626; C 0.561 -0.342 4.573; C -1.363 -0.612 2.997; C 1.654 0.945 2.089; C 1.887 1.827 1.014; C 0.720 2.591 0.819; H -1.232 2.565 1.879; H -0.970 1.097 4.210; H 1.137 -1.105 4.043; H 1.267 0.352 5.031; H 0.007 -0.844 5.369; H -0.816 -1.389 2.447; H -1.959 -1.138 3.747; H -2.064 -0.113 2.320; H 2.366 0.237 2.485; H 2.814 1.929 0.469; H 0.587 3.375 0.088; C 1.666 -2.163 0.745; C 0.525 -2.813 0.221; C -0.365 -3.755 0.982; C -1.835 -3.629 0.605; C 0.111 -5.195 0.793; C 0.492 -2.543 -1.163; C 1.601 -1.736 -1.487; C 2.333 -1.506 -0.305; H 1.984 -2.200 1.777; H -0.265 -3.517 2.047; H -2.445 -4.325 1.183; H -2.220 -2.622 0.782; H -1.986 -3.858 -0.453; H 1.157 -5.301 1.081; H -0.486 -5.887 1.393; H 0.023 -5.489 -0.256; H -0.249 -2.900 -1.862; H 1.857 -1.376 -2.474; H 3.243 -0.929 -0.220; C -2.025 1.684 -1.046; C -1.180 1.402 -2.137; C -0.320 2.391 -2.873; C -0.901 2.701 -4.250; C 1.125 1.920 -2.995; C -1.349 0.033 -2.453; C -2.282 -0.519 -1.559; C -2.695 0.502 -0.678; H -2.129 2.650 -0.574; H -0.325 3.319 -2.290; H -0.909 1.802 -4.872; H -0.309 3.462 -4.764; H -1.928 3.058 -4.169; H 1.588 1.769 -2.014; H 1.184 0.979 -3.546; H 1.736 2.654 -3.525; H -0.856 -0.499 -3.254; H -2.629 -1.542 -1.554; H -3.428 0.405 0.111"}}, {"species": "H2O", "name": "water", "formula": "H2O", "smiles": "O", "spin": "singlet"}, {"species": "La(iPrCp)2(OH)", "name": "hydroxobis(isopropylcyclopentadienyl)lanthanum", "formula": "C16H23LaO", "spin": "singlet", "starts_relaxed": {"by the learned potential": 40, "by DFT, until clearly higher": 2}, "in_PBE0-D3(BJ)": {"bonds_to_the_centre": [{"ligand": "iPrCp", "count": 2, "binds": "by 5 of its 5 possible donor atoms", "distances_Å": {"La–C": [2.797, 2.803, 2.815, 2.823, 2.829]}, "sum_of_those_bonds'_orders": 1.0, "ligand's_intrinsic_charge_e": -0.38}, {"ligand": "OH", "count": 1, "distances_Å": {"La–O": 2.147}, "bond_order": 1.04, "relaxed_force_constant_N_per_m": 236, "ligand's_intrinsic_charge_e": -0.41}], "angles_degrees": {"O–La–iPrCp": [117], "iPrCp–La–iPrCp": [125]}, "centre's_charge_e": {"intrinsic": 1.16, "Bader": 1.99}, "dipole_moment_D": 0.92, "highest_filled_level_eV": -6.08, "orbital_gap_eV": 5.67, "zero_point_energy_kJ_per_mol": 912.4, "entropy_at_298_K_J_per_mol_K": 613, "strongest_harmonic_infrared_bands_[cm⁻¹,km/mol]": [[319, 86], [388, 114], [520, 165], [781, 243], [3115, 94]], "atoms_Å": "La 0.000 0.000 0.000; C -1.296 -2.421 0.561; C -1.002 -1.867 1.826; C 0.081 -2.341 2.757; C 1.423 -1.702 2.394; C -0.253 -2.083 4.219; C -1.840 -0.742 1.997; C -2.634 -0.600 0.842; C -2.296 -1.641 -0.047; H -0.821 -3.293 0.132; H 0.184 -3.422 2.615; H 2.231 -2.059 3.036; H 1.383 -0.612 2.530; H 1.718 -1.932 1.363; H 0.522 -2.490 4.872; H -1.207 -2.536 4.490; H -0.323 -1.011 4.420; H -1.874 -0.099 2.864; H -3.396 0.150 0.686; H -2.749 -1.828 -1.011; C -0.734 2.570 0.882; C -0.245 2.753 -0.430; C -1.052 3.033 -1.670; C -1.456 1.726 -2.356; C -2.280 3.884 -1.386; C 1.148 2.526 -0.395; C 1.513 2.196 0.924; C 0.347 2.223 1.716; H -1.761 2.680 1.200; H -0.407 3.581 -2.364; H -2.118 1.135 -1.707; H -0.582 1.124 -2.632; H -2.014 1.905 -3.277; H -2.977 3.359 -0.729; H -2.004 4.820 -0.898; H -2.813 4.120 -2.309; H 1.817 2.587 -1.243; H 2.516 1.992 1.273; H 0.295 2.050 2.781; O 1.294 -0.918 -1.447; H 1.869 -1.326 -2.090"}}, {"species": "iPrCpH", "name": "1-isopropylcyclopentadiene", "formula": "C8H12", "smiles": "CC(C)C1=CC=CC1", "spin": "singlet"}], "run_times": ["search over shapes, conformers and spins, with the learned potential OrbMol-v2, 4 runs (3 to 58 atoms): 13 to 991 s each on 4 vCPUs (AMD EPYC, Intel Xeon).", "PBE0-D3(BJ) relaxations and vibrations, in the DFT code (58 atoms): 1,381 s on 32 vCPUs (AMD EPYC).", "single points in four functionals, with PBE0's charges and bond orders, in the DFT code, 2 runs (58 to 61 atoms): 536 to 554 s each on 32 vCPUs (AMD EPYC).", "PBE0-D3(BJ) relaxations and vibrations, in the DFT code (3 atoms): 7 s on 4 vCPUs (AMD EPYC).", "single points in four functionals, with PBE0's charges and bond orders, in the DFT code (3 atoms): 13 s on 4 vCPUs (AMD EPYC).", "PBE0-D3(BJ) relaxations and vibrations, in the DFT code (41 atoms): 1,263 s on 16 vCPUs (AMD EPYC).", "single points in four functionals, with PBE0's charges and bond orders, in the DFT code (41 atoms): 546 s on 16 vCPUs (AMD EPYC).", "PBE0-D3(BJ) relaxations and vibrations, in the DFT code (20 atoms): 41 s on 8 vCPUs (AMD EPYC).", "single points in four functionals, with PBE0's charges and bond orders, in the DFT code (20 atoms): 46 s on 8 vCPUs (AMD EPYC).", "PBE0 single points without and with spin–orbit coupling, in the DFT code, 2 runs (58 to 61 atoms): 45 to 49 s each on 32 vCPUs (AMD EPYC).", "PBE0 single points without and with spin–orbit coupling, in the DFT code (3 atoms): 3 s on 4 vCPUs (AMD EPYC).", "PBE0 single points without and with spin–orbit coupling, in the DFT code (41 atoms): 47 s on 16 vCPUs (AMD EPYC).", "PBE0 single points without and with spin–orbit coupling, in the DFT code (20 atoms): 9 s on 8 vCPUs (AMD EPYC).", "search for the saddle point, with the learned potential OrbMol-v2 (61 atoms): 4,498 s on 4 vCPUs (AMD EPYC).", "PBE0-D3(BJ) saddle search and vibrations, in the DFT code (61 atoms): 933 s on 32 vCPUs (AMD EPYC)."]}